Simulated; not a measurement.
{"formula": "GaAl7N8", "space_group": "Cm", "property": "Seebeck coefficient against doping and temperature", "of": {"carriers": "electrons"}, "method": {"name": "Boltzmann equation at a constant relaxation time, on HSE06's bands with spin–orbit coupling, as our own script fitted them to its levels and r²SCAN's", "program": "The DFT code and BoltzTraP2 26.3.1"}, "notes": ["BoltzTraP2 interpolated the bands from 215 k-points that symmetry leaves distinct, and misses further points near the edges by about 2 meV.", "Each mass is that of one parabolic band with as many electrons and the same conductivity or Seebeck coefficient.", "The values without an axis are for grains of all orientations side by side. In so low a symmetry the axes are the conductivity's principal ones, which are found anew at each doping and temperature.", "While one sign of carrier conducts, the coefficient depends on how the relaxation time changes with energy, and not on its length. The second set of values has scattering in proportion to the density of states, which in doped crystals missed measurements by more, nearly always falling short, and sometimes had the wrong sign.", "The highest power factor is sought among the dopings of 10¹⁷ to 10²¹ per cm³ that give the coefficient the carriers' own sign, and leave the Fermi level within 0.5 eV of the gap.", "Doping only moves the Fermi level in the static crystal's bands, which is crude at 10²¹ per cm³. Phonon drag and polarons are left out, and whether the crystal can be so doped or so heated isn't calculated.", "The remaining notes are on the crystal's structure and ground state.", "The gap in r²SCAN is typically 20 to 30% too narrow, by our tests."], "caution": "Some of these results are doubtful; see the notes after them.", "values": {"net_doping_per_cm3": [1e+18, 1e+19, 1e+20, 1e+21], "seebeck_coefficient_microvolt_per_K": {"300 K": [-338, -156, -43, null], "600 K": [-428, -236, -83, null], "900 K": [-482, -287, -117, null]}, "seebeck_coefficient_with_scattering_by_density_of_states_microvolt_per_K": {"300 K": [-290, -117, -24, null], "600 K": [-379, -190, -50, null], "900 K": [-430, -237, -75, null]}, "seebeck_coefficient_by_axis_microvolt_per_K": {"best conducting": {"300 K": [-338, -156, -43, null], "600 K": [-428, -236, -83, null], "900 K": [-482, -288, -118, null]}, "second": {"300 K": [-338, -156, -43, null], "600 K": [-429, -236, -83, null], "900 K": [-483, -288, -118, null]}, "third": {"300 K": [-338, -156, -42, null], "600 K": [-428, -236, -82, null], "900 K": [-481, -286, -115, null]}}, "conductivity_over_relaxation_time_1e18_per_ohm_m_s": {"300 K": [0.092, 0.91, 8.3, null], "600 K": [0.089, 0.88, 8.2, null], "900 K": [0.086, 0.85, 8.0, null]}, "conductivity_over_relaxation_time_by_axis_1e18_per_ohm_m_s": {"best conducting": {"300 K": [0.094, 0.93, 8.5, null], "600 K": [0.091, 0.9, 8.4, null], "900 K": [0.088, 0.87, 8.2, null]}, "second": {"300 K": [0.092, 0.91, 8.3, null], "600 K": [0.089, 0.88, 8.2, null], "900 K": [0.086, 0.86, 8.0, null]}, "third": {"300 K": [0.091, 0.89, 8.1, null], "600 K": [0.087, 0.87, 8.0, null], "900 K": [0.084, 0.83, 7.7, null]}}, "fermi_level_above_the_conduction_band_bottom_eV": {"300 K": [-0.03, 0.04, 0.25, null], "600 K": [-0.13, 0.0, 0.24, null], "900 K": [-0.24, -0.05, 0.22, null]}, "conductivity_mass_in_electron_masses": {"300 K": [0.3, 0.31, 0.34, null], "600 K": [0.32, 0.32, 0.34, null], "900 K": [0.33, 0.33, 0.35, null]}, "seebeck_mass_in_electron_masses": {"300 K": [0.3, 0.3, 0.31, null], "600 K": [0.3, 0.3, 0.31, null], "900 K": [0.31, 0.31, 0.31, null]}, "highest_power_factor_over_relaxation_time_1e10_W_per_m_K2_s": {"300 K": 2.2, "600 K": 6.2, "900 K": 11}, "doping_at_that_power_factor_per_cm3": {"300 K": 1e+19, "600 K": 4e+19, "900 K": 7e+19}, "seebeck_coefficient_at_that_power_factor_microvolt_per_K": {"300 K": -130, "600 K": -135, "900 K": -138}, "gap_of_these_bands_eV": 5.23}, "structure": {"cell": {"a": 10.018, "b": 6.231, "c": 7.364, "beta": 132.88}, "sites": [["Ga", "2a", 0, 0, 0], ["Al", "2a", 0.0854, 0, 0.6667], ["Al", "2a", 0.5012, 0, 0.0005], ["Al", "2a", 0.5827, 0, 0.666], ["Al", "4b", 0.2511, 0.2502, 0.5007], ["Al", "4b", 0.3348, 0.2494, 0.1681], ["N", "2a", 0.3109, 0, 0.0007], ["N", "2a", 0.3929, 0, 0.6667], ["N", "2a", 0.8053, 0, 1], ["N", "2a", 0.8928, 0, 0.6602], ["N", "4b", 0.0613, 0.2506, 0.5007], ["N", "4b", 0.1471, 0.2547, 0.1709]], "relaxed_in": "r²SCAN", "starting_structure": "an ordered model of a disordered alloy, made by putting other elements into a structure from the Materials Project or the Crystallography Open Database and relaxing it with the learned potential PET-OMat"}, "ground_state": {"method": "r²SCAN", "program": "dft", "energy_above_hull_meV_per_atom": 3, "magnetic_order": "none"}, "notes_on_the_results": {"notes": ["The bands are r²SCAN's, corrected by a fit to HSE06's own levels at 58 k-points. Near the edges the fit misses a point that is left out of it by about 1 meV, on average.", "The bands have a gap of 5.23 eV, against a gap of 4.47 eV in r²SCAN with spin–orbit coupling.", "Within 0.3 eV of their bottom, the conduction bands have minima at Γ (one valley).", "A null Seebeck coefficient at one doping is where the Fermi level would lie over 0.5 eV beyond the gap, which wasn't calculated."], "on_the_method": {"known_error": "In our only tests with gaps over 1 eV in r²SCAN, on three oxides and TiCoSb, whose gaps reach 2.2 eV, it fell short of all 14 measured coefficients, typically by a third."}}, "run_times": {"this_property": ["r²SCAN+SOC single point with band energies, 5 runs (16 atoms, 63 k-points): from 10 s (bands at 10 k-points) to 26 s (bands at 109 k-points) on 16 vCPUs (AMD EPYC), summing to 81 s.", "Gaussian-process model of a hybrid's correction to the bands, 3 runs: 2 to 3 s each on 4 vCPUs (AMD EPYC), summing to 8 s.", "HSE06+SOC single point with band energies, 2 runs (16 atoms, 3×3×3 k-mesh, light settings): 2.4 min (bands at 20 k-points) and 3.2 min (bands at 28 k-points) on 16 vCPUs (AMD EPYC).", "BoltzTraP2, band interpolation and Boltzmann transport (16 atoms, 22 bands, 215 irreducible k-points): 14 s on 4 vCPUs (AMD EPYC).", "BoltzTraP2, band interpolation and search for valleys (16 atoms, 22 bands, 215 irreducible k-points): 6 s on 4 vCPUs (AMD EPYC).", "Together these used 1.9 vCPU-hours."]}}